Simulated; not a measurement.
{"formula": "TiNb3Al2C2", "space_group": "P3m1", "property": "plasma frequency and Fermi velocity", "method": {"name": "r²SCAN", "program": "The DFT code and BoltzTraP2 26.3.1", "known_error": "In our tests on 28 metals, its plasma frequencies missed the measured ones by 13% in the median and were mostly too high, most of all in the magnets Fe and FeSn, at 1.7 and 2.6 times the measured."}, "notes": ["BoltzTraP2 interpolated the bands from 552 irreducible k-points. The sums over the Fermi surface are at 300 K, without spin–orbit coupling. The plasma frequency is Drude's, unscreened. All electrons are taken to have one mean free path λ, which isn't calculated. Correlations that make electrons heavier are left out."], "structure": {"cell": {"a": 3.084, "c": 13.939}, "sites": [["Ti", "1a", 0, 0, 0], ["Nb", "1a", 0, 0, 0.3233], ["Nb", "1b", "1/3", "2/3", 0.5035], ["Nb", "1b", "1/3", "2/3", 0.8266], ["Al", "1a", 0, 0, 0.6648], ["Al", "1b", "1/3", "2/3", 0.1615], ["C", "1c", "2/3", "1/3", 0.4132], ["C", "1c", "2/3", "1/3", 0.9188]], "relaxed_in": "r²SCAN", "starting_structure": "a calculated one from the Materials Project"}, "values": {"plasma_frequency_eV": 3.53, "rms_fermi_velocity_1e5_m_per_s": 4.17, "resistivity_times_mean_free_path_1e-16_ohm_m2": 19.0, "lowest_plasma_frequency_eV": 1.86, "highest_plasma_frequency_eV": 4.11, "resistivity_times_mean_free_path_along_best_axis_1e-16_ohm_m2": 14.6, "resistivity_times_mean_free_path_along_worst_axis_1e-16_ohm_m2": 47.7}, "ground_state": {"method": "r²SCAN", "program": "dft", "energy_above_hull_meV_per_atom": 9, "magnetic_order": "none"}, "notes_on_the_results": {"notes": ["The plasma frequency is 4.11 eV in the ab plane and 1.86 along c, with a root mean square of 3.53. On their own k-mesh, these sums have 0.39 states per eV and atom at the Fermi level.", "The resistivity times λ is 14.6 × 10⁻¹⁶ Ω m² in the ab plane and 47.7 along c, with a harmonic mean of 19.0."]}, "run_times": {"this_property": ["r²SCAN single point with band energies, 2 runs (8 atoms, 441 k-points): 16 s (bands at 100 k-points) and 23 s (bands at 181 k-points) on 4 vCPUs (AMD EPYC).", "r²SCAN single point with band energies, 3 runs (8 atoms, 441 k-points): from 12 s (bands at 320 k-points) to 24 s (bands at 552 k-points) on 16 vCPUs (AMD EPYC), summing to 54 s.", "BoltzTraP2, band interpolation and Boltzmann transport, 3 runs (8 atoms, 5 bands): from 4 s (100 irreducible k-points) to 5 s (552 irreducible k-points) on 4 vCPUs (Intel Xeon), summing to 14 s.", "Together these used 18 vCPU-minutes."]}}